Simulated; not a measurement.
{"formula": "Rb2PdAuO4", "space_group": "Amm2", "property": "magnetic ground state among collinear orders", "method": {"name": "r²SCAN", "program": "dft", "known_error": "On insulators without a U in our tests, it told rightly whether a magnet has a net moment or is an antiferromagnet in 124 of 135, missed measured ordered moments by 0.4 μB on average, and gave an order to 9 of 22 that really have none. Its competing phases and elements may have used any of our builds. Put on one zero, their energies agreed within 0.13 meV per atom in nine of ten, but about one magnetic run in fifty ended in another state."}, "notes": ["The moments are spins alone, and a site's is that within a sphere whose radius is about 0.4 of its atom's shortest bond.", "A label such as O1 counts that element's sites, in the structure's order.", "The values with spin–orbit coupling rest on a further run, with no atom moved and the spins started along c. All the others leave it out."], "caution": "Some of these results are doubtful; see the notes after them.", "values": {"magnetic_order": "ferromagnetic", "kind_of_order_is_decided_in_this_method": false, "net_moment_μB_per_formula_unit": 1.0, "magnetisation_T": 0.068, "site_moments_μB": {"Pd": 0.33, "Au": 0.06, "O1": [0.21, 0.04], "O2": [0.21, 0.05]}, "with_spin_orbit": {"sizes_of_spin_moments_μB": {"Pd": 0.33, "O": {"from": 0.04, "to": 0.21}}, "net_spin_moment_μB_per_formula_unit": 0.99}, "without_it_on_the_same_k_points": {"sizes_of_spin_moments_μB": {"Pd": 0.33, "O": {"from": 0.04, "to": 0.21}}, "net_spin_moment_μB_per_formula_unit": 1.0}, "list_of_orders": [{"order": "spins opposed in all of the Pd–Pd pairs at 4.71 Å, none at 5.97 Å and half at 6.54 Å", "energy_meV_per_magnetic_atom": -1.7}, {"order": "spins opposed in none of the Pd–Pd pairs at 4.71 Å, none at 5.97 Å and all at 6.54 Å", "energy_meV_per_magnetic_atom": -0.1}, {"order": "parallel spins", "energy_meV_per_magnetic_atom": 0}, {"order": "spins opposed in none of the Pd–Pd pairs at 4.71 Å, half at 5.97 Å and all at 6.54 Å", "energy_meV_per_magnetic_atom": 21}]}, "structure": {"cell": {"a": 5.971, "b": 4.704, "c": 12.222}, "sites": [["Rb", "2a", 0, 0, 0], ["Rb", "2b", 0.5, 0, 0.3965], ["Pd", "2a", 0, 0, 0.7003], ["Au", "2b", 0.5, 0, 0.6955], ["O", "4c", 0.2444, 0, 0.5907], ["O", "4c", 0.254, 0, 0.8052]], "relaxed_in": "r²SCAN", "starting_structure": "a calculated one from the Open Quantum Materials Database"}, "ground_state": {"method": "r²SCAN", "program": "dft", "energy_above_hull_meV_per_atom": 37}, "notes_on_the_results": {"notes": ["By their coarse meshes of k-points, the list's energies can be several meV off.", "The magnetic order is undecided, since an order that lay near or below parallel spins in rougher runs has no final run on this structure. The values are for the lowest that has one.", "This is the lowest state found from nine collinear starts. The list's distances and energies, per Pd, are from rougher runs with fewer k-points, on the structure to which parallel spins first relaxed. With the two compared states relaxed and with the full k-points, the best other state (spins opposed in none of the pairs at 4.71 Å, half at 5.97 Å and all at 6.54 Å) lies 2.8 meV per Pd higher. The list leaves out further states, from +82 up.", "Parallel spins gain 13.0 meV per Pd by a distortion that changes the crystal's symmetry, to which an opposed order led.", "A distortion to a lower symmetry shifts atoms by up to 0.05 Å, which is averaged out in the structure that is given. Before that averaging, Pd has 4 O (1 at 1.94, 1 at 1.95 and 2 at 2.02 Å).", "Another order, which lay 1.7 meV per Pd below parallel spins in the rougher runs, has no final run on this state's structure. So their lead may be smaller.", "Without a U, the gap in r²SCAN of a compound with moments on an open d shell can be several times too narrow."]}}